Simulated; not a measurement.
{"formula": "Ti6MoCo", "space_group": "I4/mmm", "property": "orbital make-up of the electronic states", "method": {"name": "r²SCAN, with Löwdin's projections of the states", "program": "our DFT code", "known_error": "In our tests on 61 crystals, our DFT code and VASP agreed within 0.05 eV on a centre and 1 point on a share nine times in ten, but another choice of orbitals often changes a share by 10 to 60% of itself, and typically moves a centre by 0.1 eV, or by 0.3 for an early metal's d and 0.7 for a metal's p."}, "notes": ["Our DFT code projects the states on free atoms' orbitals, made orthogonal by Löwdin's method, and our own script averages over energy, so counts and shares are approximate.", "A shell's centre is the mean energy of the middle 80% of its filled states, over all its element's atoms, and its marks are the means around their 10% and 90% points. Its count includes its share of the bonds, so a formally empty shell has one too.", "Energies are from the Fermi level, and states are counted down to −12 eV, or −17 for Ti 3d and Mo 4d. A shell may have gaps between its marks, so its centre is a mean and needn't be a level. Weight in a distant band can pull a mark far out, and the centre too.", "Densities of states are of both spins, and are converged to about 5%, except beside narrow peaks and in dips. Those at the Fermi level are averaged over about 0.1 eV, so beside a steep edge they take in its tail.", "The rest of the states lies in shells that aren't named, such as most elements' outer s, or in no orbital, as between the atoms. Most metals' empty p shells aren't projected on, so their neighbours' counts and shares take in part of that weight.", "The remaining notes are on the crystal's structure and ground state.", "r²SCAN puts the magnetic metals Cr, Fe and Co too low in energy beside many of their compounds, so one that has been made can seem unstable, most of all where that element is among its competing phases.", "r²SCAN can give a metal moments that are too large, or that the real one lacks, and can choose the wrong order."], "values": {"filled_shells": {"Ti 3d": {"electrons_per_atom": 2.9, "centre_eV": -1.3, "lower_mark_eV": -2.9, "upper_mark_eV": -0.3}, "Mo 4d": {"electrons_per_atom": 5.7, "centre_eV": -1.82, "lower_mark_eV": -3.3, "upper_mark_eV": -0.5}, "Co 3d": {"electrons_per_atom": 7.8, "centre_eV": -2.13, "lower_mark_eV": -3.3, "upper_mark_eV": -0.8}}, "states_at_the_fermi_level_per_eV_per_atom": 1.02, "mean_states_per_eV_per_atom_in_ranges_from_the_fermi_level": {"−1.5 to 0 eV": 1.45, "−0.3 to 0 eV": 1.04, "0 to 0.3 eV": 1.14, "0 to 1.5 eV": 0.98}, "shares_at_the_fermi_level_percent": {"Ti 3d": 69, "Co 3d": 7, "Mo 4d": 7, "the rest": 18}, "states_at_the_fermi_level_per_eV_per_atom_of_its_element": {"Ti 3d": 0.93, "Mo 4d": 0.55, "Co 3d": 0.56}}, "structure": {"cell": {"a": 4.364, "c": 13.447}, "sites": [["Ti", "4e", 0, 0, 0.2503], ["Ti", "8g", 0, 0.5, 0.1105], ["Mo", "2a", 0, 0, 0], ["Co", "2b", 0, 0, 0.5]], "relaxed_in": "r²SCAN", "starting_structure": "a calculated one from the Alexandria database"}, "ground_state": {"method": "r²SCAN", "program": "our DFT code", "energy_above_hull_meV_per_atom": 64, "magnetic_order": "antiferromagnetic"}, "notes_on_the_results": {"notes": ["Within 1.5 eV of the Fermi level the density of states, per eV and atom and averaged over about 0.1 eV, is highest (1.82) at −0.65 eV. It stays above half of that from −2.88 to +0.53 eV, which reaches beyond those 1.5 eV. Within 1.5 eV of the Fermi level it is lowest (0.51) at +0.80 eV."]}, "run_times": {"this_property": ["Our DFT code, r²SCAN single point with density of states (16 atoms, 192 k-points, 1,125-point k-mesh for the density of states, spin-polarised): 83 s on 16 vCPUs (Intel Xeon)."]}}